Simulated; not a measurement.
{"formula": "Bi4Sb3Te", "space_group": "Pm", "property": "surface energy and work function", "of": {"face": "(1 0 -1)", "terminations": ["Bi, with BiSb2 at 0.13 Å beneath it as cut", "SbTe, with 2 Bi at 0.19 Å beneath it as cut"]}, "method": {"name": "r²SCAN+rVV10 on a slab", "program": "dft", "known_error": "In our r²SCAN tests, work functions were 0.2 eV too low on average and up to 0.7 (37 faces of 16 crystals), and five elements' mean surface energies within 21% of measurement; compounds' are untested."}, "notes": ["The surface stress is rough: in our test on one face of a metal, it went from 0.8 to 1.9 N/m with the mesh and the thickness.", "The cut breaks 7.4 Bi–Sb (3.07 to 3.40 Å) and 2.5 Bi–Te (3.13 Å) bonds per nm², for the two new faces together.", "The slab's two sides differ, so its energy and stress are their means, and any pair of numbers is in the order of the terminations.", "The slab is bare and stoichiometric. A learned potential (PET-OMat) chose its cut and starting positions, from which r²SCAN+rVV10 relaxed it, with its middle held. A reconstruction may have been missed, and no other thickness was tried.", "The values leave out spin–orbit coupling."], "caution": "Some of these results are doubtful; see the notes after them.", "structure": {"cell": {"a": 7.84, "b": 4.398, "c": 7.951, "beta": 108.22}, "sites": [["Bi", "1a", 0, 0, 0], ["Bi", "1a", 0.486, 0, 0.4861], ["Bi", "1b", 0.0053, 0.5, 0.5115], ["Bi", "1b", 0.4986, 0.5, 0.0177], ["Sb", "1a", 0.2166, 0, 0.7473], ["Sb", "1a", 0.7163, 0, 0.2472], ["Sb", "1b", 0.2201, 0.5, 0.2475], ["Te", "1b", 0.7153, 0.5, 0.747]], "relaxed_in": "r²SCAN+rVV10", "starting_structure": "a calculated one from the Alexandria database", "slab": {"atoms": 24, "thickness_A": 19.2, "surface_cell": {"a": 4.4, "b": 9.26, "gamma": 90.0}}}, "values": {"mean_surface_energy_J_per_m2": 0.37, "work_function_eV": [4.21, 4.26], "mean_tensile_surface_stress_averaged_over_directions_N_per_m": 0.2, "outer_atoms_move_out_from_slab_middle_A": [{"Bi": -0.11}, {"Sb": 0.0, "Te": 0.13}]}, "ground_state": {"method": "r²SCAN+rVV10", "program": "dft", "energy_above_hull_meV_per_atom": 53, "magnetic_order": "none"}, "notes_on_the_results": {"notes": ["The atoms of so soft a crystal can stay where the learned potential left them, with forces under the limit, so the outer atoms' moves are unsure.", "Another cut of this face gives 0.43 J/m², as the mean of its two sides."]}, "run_times": {"this_property": ["The learned potential PET-OMat, first guess at the structure, which DFT may not use (8 atoms): 14 s on 4 vCPUs (AMD EPYC).", "The learned potential PET-OMat, screening and relaxations of candidate slabs, 3 runs (at most 112 atoms): from 48 s (1 face) to 2.7 min (13 faces) on 16 vCPUs (AMD EPYC), summing to 4.4 min.", "r²SCAN+rVV10 relaxation in a fixed cell, 7 runs (cell with vacuum): from 32 s (16 atoms, 45 k-points, 6 steps) to 91 s (24 atoms, 36 k-points, 6 steps) on 16 vCPUs (AMD EPYC), summing to 6.9 min.", "r²SCAN+rVV10 single point, 11 runs: from 26 s (16 atoms, 91 k-points, cell with vacuum) to 66 s (32 atoms, 49 k-points, cell with vacuum) on 16 vCPUs, summing to 7.5 min.", "Together these used 5.0 vCPU-hours.", "These runs were for 7 cuts of its faces together."]}}